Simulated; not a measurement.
{"material": "Si₀.₁₂₅Ge₀.₈₇₅/AlAs on Ge(110)", "family": "junctions between semiconductors of different families", "design": {"substrate": "Ge", "face": "110", "first": "Si0.125Ge0.875", "second": "AlAs"}, "junction": "Si₀.₁₂₅Ge₀.₈₇₅/AlAs on Ge(110)", "substrate": "Ge", "face": "110", "method": "VASP. Each layer is strained to the substrate's lattice and relaxed in r²SCAN+rVV10. Its band edges are HSE06's, plus the shift that spin–orbit coupling gives the valence edge in r²SCAN. A superlattice of the two, relaxed in r²SCAN, lines them up. An alloy's conduction edge is the centre of its lowest unfolded valley. Its valence edge comes from the centre of its cell's three top levels, split again by the standard three-band formula, with its parents' calculated splitting under this strain and the cell's own strength of spin–orbit coupling.", "check_against_measurements": {"summary": "Against 14 measured junctions between families, the barrier for holes missed by 0.38 eV on average and by up to 0.75. Ten have germanium or its tin alloy as one side, six of them from one laboratory, and all ten steps came out too large in size. Only two join a III–V to a II–VI, and both came out about 0.2 eV too small. The other two, with silicon and copper chloride, came out 0.6 eV too small, and silicon-rich layers were left out of these rules after that was seen. Ten were measured on (001), where the offset depends on the interface's make-up, and all were calculated on (110). Barriers for electrons missed by 0.34 on average, their changes were no better than predicting none, and the gaps weren't scored.", "properties": {"barrier for holes": {"bar": "missed, with values 0.38 eV off on average against a bar of 0.34, though its error in a change is 0.17 where predicting no change has 0.49", "least_change_taken_as_resolved": "0.65 eV"}}, "failed": {"barrier for electrons": "an error in a change of 0.34 eV, against a bar of 0.17 and 0.33 for predicting no change"}}, "limits": "The atoms are at rest and the interfaces abrupt. Each layer is taken as coherent and uniform, whether or not it could be grown so. This method's gaps are mostly too small, by up to about 0.3 eV in cubic III–V compounds, 0.5 in cubic II–VI ones and 0.9 in ZnO, so it can close a narrow gap that is really open. Real interfaces between families mix and dope each other, which is left out. Against the centre of the top levels in cells of 256 atoms, in r²SCAN without spin–orbit coupling, an alloy's valence edge was mostly within 0.04 eV, but up to 0.12 too low in alloys of very unlike anions, whose highest, partly localised level lay up to 0.18 above it. The small cell also mixes the valleys, so the conduction edge can lie 0.3 eV above the cell's lowest level, and is then uncertain by about 0.1.", "definition": "A barrier is the step in energy that a carrier meets in passing from the first layer into the second, as the mean of the superlattice's two interfaces. For electrons it is the second layer's conduction edge less the first's, and for holes the first layer's valence edge less the second's.", "barriers_eV": {"HSE06": {"electrons": 0.018, "holes": 1.205}, "HSE06 with spin–orbit coupling": {"electrons": 0.018, "holes": 1.182}}, "alignment_as_calculated": "of type I, with both carriers in the first layer, though its smaller barrier is near enough to zero for the method's error to change the type", "first_layer": {"material": "Si0.125Ge0.875", "cell": "one special quasirandom structure of 32 atoms", "unstrained_a_by_Vegards_law_A": 5.623, "mean_strain_in_plane_percent": 0.48, "strain_along_growth_axis_percent": -0.28, "mean_tensile_stress_in_plane_GPa": 0.9, "mean_bond_lengths_A": {"Ge–Ge": 2.45, "Si–Ge": 2.412, "Si–Si": 2.372}, "band_gap_eV": {"HSE06": 0.837, "HSE06 with spin–orbit coupling": 0.767}, "HSE06_valleys_above_conduction_edge_eV": {"L": [0.02, 0.0, 0.09, 0.09], "Δ": [0.16, 0.16, 0.18], "X": [0.32, 0.29, 0.28], "Γ": [0.31]}, "splitting_of_top_two_valence_bands_from_its_parents_under_this_strain_eV": 0.04, "small_cells_own_highest_level_above_the_valence_edge_eV": 0.006, "structure_before_relaxing": {"cell_A": [[7.99, 0.0, 0.0], [0.0, 11.3, 0.0], [0.0, 0.0, 7.929]], "symbols": ["Si", "Si", "Ge", "Ge", "Ge", "Ge", "Ge", "Si", "Ge", "Ge", "Ge", "Ge", "Ge", "Ge", "Ge", "Si", "Ge", "Ge", "Ge", "Ge", "Ge", "Ge", "Ge", "Ge", "Ge", "Ge", "Ge", "Ge", "Ge", "Ge", "Ge", "Ge"], "positions_A": [[0.0, 0.0, 0.991], [0.0, 1.412, 2.973], [1.998, 2.825, 2.973], [1.998, 4.238, 0.991], [0.0, 0.0, 4.956], [0.0, 1.412, 6.938], [1.998, 2.825, 6.938], [1.998, 4.238, 4.956], [0.0, 5.65, 0.991], [0.0, 7.062, 2.973], [1.998, 8.475, 2.973], [1.998, 9.888, 0.991], [0.0, 5.65, 4.956], [0.0, 7.062, 6.938], [1.998, 8.475, 6.938], [1.998, 9.888, 4.956], [3.995, 0.0, 0.991], [3.995, 1.412, 2.973], [5.993, 2.825, 2.973], [5.993, 4.238, 0.991], [3.995, 0.0, 4.956], [3.995, 1.412, 6.938], [5.993, 2.825, 6.938], [5.993, 4.238, 4.956], [3.995, 5.65, 0.991], [3.995, 7.062, 2.973], [5.993, 8.475, 2.973], [5.993, 9.888, 0.991], [3.995, 5.65, 4.956], [3.995, 7.062, 6.938], [5.993, 8.475, 6.938], [5.993, 9.888, 4.956]]}, "structure_after_relaxing": {"cell_A": [[7.99, 0.0, 0.0], [0.0, 11.3, 0.0], [0.0, 0.0, 7.93]], "symbols": ["Si", "Si", "Ge", "Ge", "Ge", "Ge", "Ge", "Si", "Ge", "Ge", "Ge", "Ge", "Ge", "Ge", "Ge", "Si", "Ge", "Ge", "Ge", "Ge", "Ge", "Ge", "Ge", "Ge", "Ge", "Ge", "Ge", "Ge", "Ge", "Ge", "Ge", "Ge"], "positions_A": [[0.005, 0.026, 1.017], [0.008, 1.393, 2.956], [1.965, 2.816, 2.996], [1.993, 4.234, 0.995], [0.028, -0.003, 4.929], [0.009, 1.393, 6.957], [1.991, 2.84, 6.915], [1.989, 4.227, 4.951], [0.005, 5.654, 0.991], [0.009, 7.066, 2.982], [1.994, 8.502, 2.997], [1.966, 9.92, 0.996], [0.028, 5.624, 4.956], [0.009, 7.066, 6.93], [1.989, 8.508, 6.917], [1.993, 9.896, 4.952], [3.99, 0.004, 0.992], [3.986, 1.416, 2.982], [6.024, 2.786, 2.974], [5.997, 4.233, 0.995], [3.967, -0.025, 4.956], [3.985, 1.416, 6.931], [5.997, 2.809, 6.938], [6.002, 4.227, 4.952], [3.99, 5.648, 0.995], [3.986, 7.071, 2.978], [5.997, 8.472, 2.975], [6.024, 9.919, 0.996], [3.968, 5.618, 4.952], [3.986, 7.072, 6.934], [6.002, 8.478, 6.939], [5.997, 9.896, 4.953]]}}, "second_layer": {"material": "AlAs", "cell": "four atoms", "unstrained_a_by_Vegards_law_A": 5.665, "mean_strain_in_plane_percent": -0.26, "strain_along_growth_axis_percent": 0.2, "mean_tensile_stress_in_plane_GPa": -0.5, "mean_bond_lengths_A": {"Al–As": 2.45}, "band_gap_eV": {"HSE06": 2.061, "HSE06 with spin–orbit coupling": 1.967}, "HSE06_valleys_above_conduction_edge_eV": {"X": [0.01, 0.01, 0.0], "Δ": [0.16, 0.16, 0.15], "L": [0.87, 0.87, 0.82, 0.82], "Γ": [0.86]}, "r2SCAN_splitting_of_top_two_valence_bands_eV": 0.021, "structure_before_relaxing": {"cell_A": [[3.995, 0.0, 0.0], [0.0, 5.65, 0.0], [0.0, 0.0, 4.012]], "symbols": ["Al", "As", "Al", "As"], "positions_A": [[0.0, 0.0, 1.003], [0.0, 1.412, 3.009], [1.998, 2.825, 3.009], [1.998, 4.238, 1.003]]}, "structure_after_relaxing": {"cell_A": [[3.995, 0.0, 0.0], [0.0, 5.65, 0.0], [0.0, 0.0, 4.014]], "symbols": ["Al", "As", "Al", "As"], "positions_A": [[0.0, 0.002, 1.003], [-0.0, 1.411, 3.01], [1.998, 2.827, 3.01], [1.998, 4.236, 1.003]]}}, "superlattice_before_relaxing": {"cell_A": [[7.99, 0.0, 0.0], [0.0, 11.3, 0.0], [0.0, 0.0, 31.915]], "symbols": ["Si", "Si", "Ge", "Ge", "Ge", "Ge", "Ge", "Si", "Ge", "Ge", "Ge", "Ge", "Ge", "Ge", "Ge", "Si", "Ge", "Ge", "Ge", "Ge", "Ge", "Ge", "Ge", "Ge", "Ge", "Ge", "Ge", "Ge", "Ge", "Ge", "Ge", "Ge", "Si", "Si", "Ge", "Ge", "Ge", "Ge", "Ge", "Si", "Ge", "Ge", "Ge", "Ge", "Ge", "Ge", "Ge", "Si", "Ge", "Ge", "Ge", "Ge", "Ge", "Ge", "Ge", "Ge", "Ge", "Ge", "Ge", "Ge", "Ge", "Ge", "Ge", "Ge", "Al", "As", "Al", "As", "Al", "As", "Al", "As", "Al", "As", "Al", "As", "Al", "As", "Al", "As", "Al", "As", "Al", "As", "Al", "As", "Al", "As", "Al", "As", "Al", "As", "Al", "As", "Al", "As", "Al", "As", "Al", "As", "Al", "As", "Al", "As", "Al", "As", "Al", "As", "Al", "As", "Al", "As", "Al", "As", "Al", "As", "Al", "As", "Al", "As", "Al", "As", "Al", "As", "Al", "As", "Al", "As"], "positions_A": [[0.005, 0.026, 1.017], [0.008, 1.393, 2.956], [1.965, 2.816, 2.996], [1.993, 4.234, 0.995], [0.028, 11.297, 4.929], [0.009, 1.393, 6.957], [1.991, 2.84, 6.915], [1.989, 4.227, 4.951], [0.005, 5.654, 0.991], [0.009, 7.066, 2.982], [1.994, 8.502, 2.997], [1.966, 9.92, 0.996], [0.028, 5.624, 4.956], [0.009, 7.066, 6.93], [1.989, 8.508, 6.917], [1.993, 9.896, 4.952], [3.99, 0.004, 0.992], [3.986, 1.416, 2.982], [6.024, 2.786, 2.974], [5.997, 4.233, 0.995], [3.967, 11.275, 4.956], [3.985, 1.416, 6.931], [5.997, 2.809, 6.938], [6.002, 4.227, 4.952], [3.99, 5.648, 0.995], [3.986, 7.071, 2.978], [5.997, 8.472, 2.975], [6.024, 9.919, 0.996], [3.968, 5.618, 4.952], [3.986, 7.072, 6.934], [6.002, 8.478, 6.939], [5.997, 9.896, 4.953], [0.005, 0.026, 8.947], [0.008, 1.393, 10.886], [1.965, 2.816, 10.926], [1.993, 4.234, 8.925], [0.028, 11.297, 12.859], [0.009, 1.393, 14.887], [1.991, 2.84, 14.845], [1.989, 4.227, 12.881], [0.005, 5.654, 8.921], [0.009, 7.066, 10.912], [1.994, 8.502, 10.927], [1.966, 9.92, 8.926], [0.028, 5.624, 12.886], [0.009, 7.066, 14.86], [1.989, 8.508, 14.847], [1.993, 9.896, 12.882], [3.99, 0.004, 8.922], [3.986, 1.416, 10.912], [6.024, 2.786, 10.904], [5.997, 4.233, 8.925], [3.967, 11.275, 12.886], [3.985, 1.416, 14.861], [5.997, 2.809, 14.868], [6.002, 4.227, 12.882], [3.99, 5.648, 8.925], [3.986, 7.071, 10.908], [5.997, 8.472, 10.905], [6.024, 9.919, 8.926], [3.968, 5.618, 12.882], [3.986, 7.072, 14.864], [6.002, 8.478, 14.869], [5.997, 9.896, 12.883], [7.99, 0.002, 16.863], [7.99, 1.411, 18.87], [1.998, 2.827, 18.87], [1.998, 4.236, 16.863], [7.99, 0.002, 20.877], [7.99, 1.411, 22.884], [1.998, 2.827, 22.884], [1.998, 4.236, 20.877], [7.99, 0.002, 24.891], [7.99, 1.411, 26.898], [1.998, 2.827, 26.898], [1.998, 4.236, 24.891], [7.99, 0.002, 28.905], [7.99, 1.411, 30.912], [1.998, 2.827, 30.912], [1.998, 4.236, 28.905], [7.99, 5.652, 16.863], [7.99, 7.061, 18.87], [1.998, 8.477, 18.87], [1.998, 9.886, 16.863], [7.99, 5.652, 20.877], [7.99, 7.061, 22.884], [1.998, 8.477, 22.884], [1.998, 9.886, 20.877], [7.99, 5.652, 24.891], [7.99, 7.061, 26.898], [1.998, 8.477, 26.898], [1.998, 9.886, 24.891], [7.99, 5.652, 28.905], [7.99, 7.061, 30.912], [1.998, 8.477, 30.912], [1.998, 9.886, 28.905], [3.995, 0.002, 16.863], [3.995, 1.411, 18.87], [5.993, 2.827, 18.87], [5.993, 4.236, 16.863], [3.995, 0.002, 20.877], [3.995, 1.411, 22.884], [5.993, 2.827, 22.884], [5.993, 4.236, 20.877], [3.995, 0.002, 24.891], [3.995, 1.411, 26.898], [5.993, 2.827, 26.898], [5.993, 4.236, 24.891], [3.995, 0.002, 28.905], [3.995, 1.411, 30.912], [5.993, 2.827, 30.912], [5.993, 4.236, 28.905], [3.995, 5.652, 16.863], [3.995, 7.061, 18.87], [5.993, 8.477, 18.87], [5.993, 9.886, 16.863], [3.995, 5.652, 20.877], [3.995, 7.061, 22.884], [5.993, 8.477, 22.884], [5.993, 9.886, 20.877], [3.995, 5.652, 24.891], [3.995, 7.061, 26.898], [5.993, 8.477, 26.898], [5.993, 9.886, 24.891], [3.995, 5.652, 28.905], [3.995, 7.061, 30.912], [5.993, 8.477, 30.912], [5.993, 9.886, 28.905]]}, "superlattice_after_relaxing": {"cell_A": [[7.99, 0.0, 0.0], [0.0, 11.3, 0.0], [0.0, 0.0, 31.915]], "symbols": ["Si", "Si", "Ge", "Ge", "Ge", "Ge", "Ge", "Si", "Ge", "Ge", "Ge", "Ge", "Ge", "Ge", "Ge", "Si", "Ge", "Ge", "Ge", "Ge", "Ge", "Ge", "Ge", "Ge", "Ge", "Ge", "Ge", "Ge", "Ge", "Ge", "Ge", "Ge", "Si", "Si", "Ge", "Ge", "Ge", "Ge", "Ge", "Si", "Ge", "Ge", "Ge", "Ge", "Ge", "Ge", "Ge", "Si", "Ge", "Ge", "Ge", "Ge", "Ge", "Ge", "Ge", "Ge", "Ge", "Ge", "Ge", "Ge", "Ge", "Ge", "Ge", "Ge", "Al", "As", "Al", "As", "Al", "As", "Al", "As", "Al", "As", "Al", "As", "Al", "As", "Al", "As", "Al", "As", "Al", "As", "Al", "As", "Al", "As", "Al", "As", "Al", "As", "Al", "As", "Al", "As", "Al", "As", "Al", "As", "Al", "As", "Al", "As", "Al", "As", "Al", "As", "Al", "As", "Al", "As", "Al", "As", "Al", "As", "Al", "As", "Al", "As", "Al", "As", "Al", "As", "Al", "As", "Al", "As"], "positions_A": [[0.004, 0.061, 1.053], [0.01, 1.486, 2.947], [1.963, 2.912, 3.003], [1.993, 4.256, 0.958], [0.028, 11.378, 4.915], [0.009, 1.472, 6.944], [1.991, 2.921, 6.92], [1.989, 4.308, 4.958], [0.004, 5.674, 1.028], [0.01, 7.161, 2.969], [1.993, 8.6, 3.002], [1.953, 9.95, 0.961], [0.028, 5.705, 4.94], [0.01, 7.145, 6.919], [1.989, 8.59, 6.922], [1.992, 9.978, 4.96], [3.991, 0.02, 1.029], [3.985, 1.511, 2.966], [6.026, 2.878, 2.975], [5.997, 4.26, 0.956], [3.967, 11.356, 4.939], [3.985, 1.495, 6.92], [5.998, 2.889, 6.941], [6.001, 4.307, 4.955], [3.991, 5.666, 1.04], [3.985, 7.168, 2.967], [5.997, 8.567, 2.974], [6.037, 9.955, 0.958], [3.967, 5.699, 4.937], [3.986, 7.152, 6.923], [6.002, 8.56, 6.943], [5.998, 9.977, 4.957], [0.005, 0.108, 8.933], [0.009, 1.473, 10.866], [1.965, 2.895, 10.934], [1.994, 4.314, 8.931], [0.029, 11.393, 12.837], [0.013, 1.435, 14.887], [1.997, 2.868, 14.799], [1.99, 4.323, 12.882], [0.005, 5.736, 8.915], [0.009, 7.146, 10.908], [1.994, 8.583, 10.937], [1.965, 10.001, 8.932], [0.029, 5.719, 12.887], [0.014, 7.086, 14.911], [1.995, 8.519, 14.794], [1.992, 9.992, 12.888], [3.99, 0.085, 8.914], [3.987, 1.495, 10.905], [6.025, 2.866, 10.915], [5.997, 4.313, 8.932], [3.967, 11.37, 12.887], [3.981, 1.438, 14.911], [5.993, 2.831, 14.825], [6.0, 4.323, 12.89], [3.991, 5.73, 8.916], [3.987, 7.154, 10.897], [5.998, 8.555, 10.917], [6.025, 10.0, 8.933], [3.967, 5.709, 12.868], [3.982, 7.084, 14.895], [5.995, 8.482, 14.82], [5.998, 9.991, 12.895], [7.994, -0.041, 16.861], [7.989, 1.329, 18.896], [1.998, 2.736, 18.876], [1.998, 4.183, 16.887], [7.99, -0.075, 20.897], [7.991, 1.336, 22.9], [1.997, 2.751, 22.881], [1.997, 4.159, 20.875], [7.99, -0.072, 24.904], [7.991, 1.336, 26.915], [1.998, 2.751, 26.883], [1.997, 4.162, 24.882], [7.99, -0.09, 28.915], [7.989, 1.336, 30.932], [1.996, 2.779, 30.911], [1.997, 4.156, 28.882], [7.994, 5.612, 16.877], [7.989, 6.981, 18.907], [1.998, 8.386, 18.878], [1.998, 9.83, 16.886], [7.99, 5.573, 20.9], [7.991, 6.988, 22.897], [1.997, 8.402, 22.881], [1.997, 9.811, 20.875], [7.991, 5.576, 24.894], [7.991, 6.986, 26.896], [1.998, 8.399, 26.88], [1.997, 9.813, 24.882], [7.99, 5.565, 28.893], [7.989, 7.013, 30.876], [1.989, 8.449, 30.92], [1.999, 9.805, 28.877], [3.992, -0.039, 16.876], [3.997, 1.33, 18.906], [5.993, 2.742, 18.88], [5.992, 4.184, 16.889], [3.995, -0.076, 20.9], [3.995, 1.338, 22.897], [5.993, 2.75, 22.883], [5.993, 4.16, 20.88], [3.995, -0.074, 24.895], [3.995, 1.338, 26.896], [5.992, 2.75, 26.881], [5.993, 4.162, 24.882], [3.995, -0.085, 28.89], [3.996, 1.36, 30.875], [5.995, 2.785, 30.907], [5.993, 4.156, 28.877], [3.992, 5.615, 16.87], [3.997, 6.98, 18.905], [5.993, 8.391, 18.882], [5.992, 9.831, 16.888], [3.995, 5.573, 20.9], [3.995, 6.988, 22.898], [5.993, 8.401, 22.883], [5.993, 9.812, 20.88], [3.995, 5.575, 24.897], [3.995, 6.984, 26.903], [5.993, 8.398, 26.878], [5.993, 9.813, 24.882], [3.995, 5.571, 28.908], [3.996, 7.026, 30.897], [6.001, 8.455, 30.916], [5.991, 9.805, 28.872]]}, "run_times": ["r²SCAN+rVV10 relaxation of a strained layer in VASP, 2 runs (4 to 32 atoms): 62 to 2,198 s each on 16 vCPUs (Intel Xeon).", "r²SCAN and HSE06 levels of a strained layer in VASP, 2 runs (4 to 32 atoms): 31 to 4,660 s each on 16 vCPUs (AMD EPYC, Intel Xeon).", "r²SCAN levels of a strained layer, without and with spin–orbit coupling, in VASP, 2 runs (4 to 32 atoms): 34 to 1,088 s each on 16 vCPUs (AMD EPYC, Intel Xeon).", "r²SCAN relaxation of the superlattice in VASP (128 atoms): 1,525 s on 60 vCPUs (AMD EPYC)."]}